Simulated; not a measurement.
{"reaction": "Sn(NEt2)4 + H2S → Sn(NEt2)3(SH) + HNEt2", "what": "Exchange of NEt2 in tetrakis(diethylamido)tin with H2S, in the gas", "ligands": {"NEt2": "diethylamido", "SH": "sulfanyl"}, "about": "Each species is calculated as one uncharged molecule in vacuum, in its lowest form found, whatever its form in a real solid, liquid or vapour. Molecules are chosen to fill series, and some have never been made.", "series": ["Exchange of NEt2 in M(NEt2)4 with H2S, in the gas", "Exchange of X in SnX4 with H2S, in the gas", "Exchange of NEt2 in Sn(NEt2)4 with a co-reactant, in the gas"], "method": {"program": "The DFT code, in Gaussian basis sets, with all electrons and scalar relativity (X2C).", "structures": "Shapes, conformers and spins were searched with the learned potential OrbMol-v2. The lowest few of each spin were then relaxed in PBE0-D3(BJ), which also gave the harmonic vibrations. That used x2c-TZVPPall on C and H, and the energies' basis on other atoms.", "energies": "Single points on those structures, each with a search for lower electronic states, in x2c-TZVPPall (quadruple zeta from K on) with added diffuse functions, and with no counterpoise correction. Open shells are unrestricted, and so is a singlet where that lowers it. Each species has the spin that is lowest in ωB97M-V, which is the main method. ωB97M(2) is a double hybrid.", "thermal_terms": "An ideal gas at 1 bar, of rigid rotors with PBE0-D3(BJ)'s unscaled harmonic vibrations. The entropy of modes under about 100 cm⁻¹ is damped by Grimme's formula. Only one conformer counts, so entropies and free energies of floppy molecules are rough. All the methods share these terms, and the spin–orbit shift.", "charges_and_bond_orders": "Intrinsic charges and spin populations come from the DFT code's own form of intrinsic atomic orbitals, and bond orders are Wiberg–Mayer indices in similar orbitals.", "spin_orbit_coupling": "Its shift is that of self-consistent two-component PBE0, in a triple-zeta basis with spin–orbit core potentials on heavy atoms. A light degenerate radical has its first-order lowering instead, and a free F, Cl or Br atom has its hydride's shift plus that lowering (an atom's from the DFT code's built-in PBE atom)."}, "check_against_measurements": "This reaction counts as unchecked, as the check had too few cases like it. On 30 measured exchange enthalpies (nearly all the mean, per ligand, of replacing all of a centre's halides, methyls or hydrides with HF or water), ωB97M-V is off by a mean of 5 kJ/mol (11%), and passes the marks that were set beforehand.", "check_of_the_search": "Of 139 random reactions that were searched again, with 2.5 times the effort and other random starts, 0 of 263 species and 2 of 32 saddles came out over 4 kJ/mol lower. The largest fall in a barrier was 41 kJ/mol (13%). The reaction enthalpies moved by a mean of 0.1 kJ/mol (0.04%). That leaves out 1 whose repeat hadn't ended.", "products_less_reactants": {"enthalpy_at_298_K_kJ_per_mol": {"ωB97M-V": -61.7, "PBE0-D3(BJ)": -73.9, "r²SCAN-D4": -70.3, "ωB97M(2)": -63.5}, "agreement": "The 4 values agree on its sign. They span 12 kJ/mol, or 20% of ωB97M-V's.", "its_parts_kJ_per_mol": {"ωB97M-V electronic energy": -70.1, "spin–orbit shift": 0.0, "PBE0-D3(BJ) zero-point energy": 9.6, "heating to 298 K": -1.1}, "PBE0-D3(BJ)_entropy_at_298_K_J_per_mol_K": 57, "ωB97M-V_Gibbs_energy_at_1_bar_kJ_per_mol": {"298 K": -79, "500 K": -89, "700 K": -100}, "D3(BJ)_dispersion's_part_of_PBE0's_value_kJ_per_mol": 21.4}, "barrier": {"path": "One step, in the reactant's spin, in which one molecule of the co-reactant binds to the centre, and passes a hydrogen to the leaving ligand's donor atom. No other mechanism was searched, and one may be faster. Any complex of the two reactants isn't calculated here. Where a Lewis acid meets a base such as NH3 or H2O, the barrier from their complex can be higher by 100 kJ/mol or more.", "search": "It's the lowest found in 48 tries with the learned potential OrbMol-v2, refined in PBE0-D3(BJ). Only the potential's own saddle, which lies close by, was followed downhill to both sides.", "check_against_measurements": "This kind of step is unchecked, as the check had no such case. A check on 9 measured activation energies (of β-hydride elimination from alkyls of B, Al and Ga, and of the decay of SiH4, Si2H6 and GeH4) missed its marks, as only 5 gave a saddle in PBE0. With ωB97M-V added for such saddles, 9 of the same cases give one, and ωB97M-V is off by a mean of 10 kJ/mol (6.3%), and most on Si2H6, whose saddle lies under its products. Its changes between like molecules are 83% off, and too few are clear for a verdict.", "notes": ["The saddle lies below the separate reactants, which first bind to each other."], "from_the_separate_reactants_to_the_saddle_without_tunnelling": {"enthalpy_at_298_K_kJ_per_mol": {"ωB97M-V": -0.7, "PBE0-D3(BJ)": -16.6, "r²SCAN-D4": -17.2, "ωB97M(2)": -0.6}, "agreement": "The 4 values leave its sign open, as at least one is within 4 kJ/mol of zero. They span 17 kJ/mol.", "its_parts_kJ_per_mol": {"ωB97M-V electronic energy": -0.7, "spin–orbit shift": 0.0, "PBE0-D3(BJ) zero-point energy": 3.2, "heating to 298 K": -3.2}, "PBE0-D3(BJ)_entropy_at_298_K_J_per_mol_K": -160, "ωB97M-V_Gibbs_energy_at_1_bar_kJ_per_mol": {"298 K": 47, "500 K": 80, "700 K": 112}, "D3(BJ)_dispersion's_part_of_PBE0's_value_kJ_per_mol": -24.2}, "saddle_in_PBE0-D3(BJ)": {"imaginary_wavenumber_cm⁻¹": 725, "breaking": [{"bond": "S–H", "length_Å": 1.603, "order": 0.55}, {"bond": "Sn–N", "length_Å": 2.119, "order": 0.62}], "forming": [{"bond": "N–H", "length_Å": 1.332, "order": 0.38}, {"bond": "Sn–S", "length_Å": 3.862, "order": 0.02}], "moving_hydrogen's_intrinsic_charge_e": 0.19, "centre's_intrinsic_charge_e": 1.45, "atoms_Å": "Sn 0.000 0.000 0.000; C 0.901 0.454 -3.550; C -0.234 -0.385 -2.981; N -0.869 0.174 -1.801; C -1.792 1.266 -2.046; C -3.129 0.810 -2.610; H 1.310 -0.010 -4.450; H 1.709 0.552 -2.823; H 0.564 1.457 -3.817; H -1.000 -0.530 -3.752; H 0.123 -1.391 -2.744; H -1.352 2.007 -2.731; H -1.965 1.800 -1.108; H -3.007 0.270 -3.551; H -3.773 1.671 -2.805; H -3.642 0.150 -1.910; C 3.351 -2.480 -0.180; C 2.610 -1.356 -0.884; N 1.964 -0.405 0.002; C 2.782 0.170 1.048; C 3.984 0.949 0.537; H 3.751 -3.175 -0.921; H 4.188 -2.117 0.419; H 2.681 -3.041 0.474; H 1.849 -1.809 -1.521; H 3.311 -0.837 -1.553; H 2.157 0.840 1.646; H 3.133 -0.604 1.746; H 4.669 0.307 -0.019; H 4.540 1.379 1.373; H 3.675 1.760 -0.124; C 0.460 -1.931 2.698; C -0.953 -2.081 2.184; N -1.132 -1.594 0.818; C -2.537 -1.618 0.396; C -3.403 -0.514 0.965; H 0.545 -2.383 3.687; H 0.747 -0.880 2.793; H 1.175 -2.416 2.035; H -1.227 -3.144 2.177; H -1.650 -1.583 2.866; H -2.540 -1.567 -0.695; H -2.938 -2.601 0.664; H -3.440 -0.535 2.055; H -3.040 0.470 0.659; H -4.427 -0.618 0.601; C 0.885 3.061 -0.521; C 0.410 2.868 0.902; N -0.372 1.662 1.102; C -0.851 1.519 2.463; C -1.952 2.501 2.831; H 1.470 3.978 -0.599; H 0.045 3.136 -1.213; H 1.526 2.239 -0.851; H 1.280 2.889 1.581; H -0.203 3.734 1.178; H -1.241 0.508 2.595; H -0.022 1.624 3.183; H -2.308 2.305 3.845; H -2.795 2.406 2.145; H -1.607 3.535 2.802; S -0.269 -3.720 -1.004; H -0.663 -2.566 0.037; H 0.747 -4.170 -0.254"}}, "rates": {"method": "Transition-state theory for this one path, with no tunnelling or recrossing, for a free precursor molecule in 100 Pa of the co-reactant. It's capped where the step or its reverse would outrun the collisions of hard spheres 5 Å across. Where the two bind by over about 90 kJ/mol, most of the precursor can be held as their complex, and reacts more slowly than this. It's the forward rate alone, in the high-pressure limit, so a small molecule at a reactor's pressure can be far slower, and a surface far faster. The rates aren't checked against measurements, and an error of 10 kJ/mol changes one 8-fold at 300 °C. The methods share their entropies, whose error can be tenfold too, and isn't in the spread.", "200 °C": {"log10_of_the_rate_per_s": {"ωB97M-V": 1.7, "PBE0-D3(BJ)": 3.4, "r²SCAN-D4": 3.5, "ωB97M(2)": 1.6}, "spread_across_methods_in_powers_of_ten": 1.8, "in_ωB97M-V": {"set_by": "the saddle", "ΔH_kJ_per_mol": 0, "log10_of_the_prefactor_of_exp(−ΔH/RT)_per_s": 1.7}}, "300 °C": {"log10_of_the_rate_per_s": {"ωB97M-V": 1.7, "PBE0-D3(BJ)": 3.2, "r²SCAN-D4": 3.2, "ωB97M(2)": 1.7}, "spread_across_methods_in_powers_of_ten": 1.5, "in_ωB97M-V": {"set_by": "the saddle", "ΔH_kJ_per_mol": 1, "log10_of_the_prefactor_of_exp(−ΔH/RT)_per_s": 1.8}}, "400 °C": {"log10_of_the_rate_per_s": {"ωB97M-V": 1.8, "PBE0-D3(BJ)": 3.0, "r²SCAN-D4": 3.1, "ωB97M(2)": 1.8}, "spread_across_methods_in_powers_of_ten": 1.3, "in_ωB97M-V": {"set_by": "the saddle", "ΔH_kJ_per_mol": 2, "log10_of_the_prefactor_of_exp(−ΔH/RT)_per_s": 1.9}}}, "species": [{"species": "Sn(NEt2)4", "name": "tetrakis(diethylamido)tin", "formula": "C16H40N4Sn", "spin": "singlet", "starts_relaxed": {"by the learned potential": 68, "by DFT, until clearly higher": 2}, "in_PBE0-D3(BJ)": {"bonds_to_the_centre": [{"ligand": "NEt2", "count": 3, "distances_Å": {"Sn–N": 2.021}, "bond_order": 0.8, "relaxed_force_constant_N_per_m": 277, "ligand's_intrinsic_charge_e": -0.36}, {"ligand": "NEt2", "count": 1, "distances_Å": {"Sn–N": 2.047}, "bond_order": 0.76, "relaxed_force_constant_N_per_m": 237, "ligand's_intrinsic_charge_e": -0.35}], "angles_degrees": {"N–Sn–N": [103, 106, 109, 114, 116]}, "centre's_charge_e": {"intrinsic": 1.44, "Bader": 2.17}, "dipole_moment_D": 0.48, "highest_filled_level_eV": -5.66, "orbital_gap_eV": 5.44, "zero_point_energy_kJ_per_mol": 1459.1, "entropy_at_298_K_J_per_mol_K": 787, "strongest_harmonic_infrared_bands_[cm⁻¹,km/mol]": [[1046, 140], [1238, 170], [2948, 169], [3115, 162], [3122, 192]], "atoms_Å": "Sn 0.000 0.000 0.000; C 0.001 1.884 -3.501; C 0.044 0.453 -2.985; N -0.808 0.178 -1.844; C -2.204 0.529 -1.992; C -2.910 -0.237 -3.099; H 0.720 2.011 -4.313; H 0.250 2.595 -2.711; H -0.983 2.149 -3.892; H -0.206 -0.227 -3.812; H 1.071 0.212 -2.700; H -2.340 1.608 -2.164; H -2.714 0.319 -1.048; H -2.491 -0.004 -4.080; H -3.971 0.021 -3.124; H -2.819 -1.314 -2.945; C 1.844 -3.182 -0.256; C 1.970 -1.922 -1.103; N 1.871 -0.664 -0.385; C 2.956 -0.370 0.529; C 4.256 -0.018 -0.179; H 1.939 -4.073 -0.881; H 2.620 -3.235 0.510; H 0.872 -3.213 0.241; H 1.189 -1.937 -1.870; H 2.920 -1.950 -1.653; H 2.656 0.473 1.156; H 3.146 -1.202 1.223; H 4.624 -0.847 -0.787; H 5.033 0.224 0.549; H 4.115 0.843 -0.835; C 0.415 -1.337 2.908; C -0.976 -1.643 2.391; N -1.145 -1.341 0.990; C -2.193 -2.079 0.328; C -3.603 -1.741 0.795; H 0.480 -1.547 3.977; H 0.680 -0.283 2.772; H 1.164 -1.940 2.393; H -1.172 -2.716 2.535; H -1.715 -1.121 3.020; H -2.114 -1.911 -0.749; H -2.027 -3.158 0.478; H -3.732 -1.956 1.857; H -3.823 -0.682 0.643; H -4.343 -2.326 0.244; C 1.825 2.867 -0.292; C 0.456 2.939 0.351; N 0.113 1.733 1.084; C -0.937 1.947 2.064; C -2.298 2.352 1.514; H 2.028 3.777 -0.861; H 1.905 2.023 -0.982; H 2.602 2.750 0.464; H 0.444 3.772 1.067; H -0.288 3.198 -0.419; H -1.057 1.039 2.659; H -0.590 2.723 2.761; H -3.009 2.512 2.328; H -2.702 1.571 0.867; H -2.242 3.275 0.935"}}, {"species": "H2S", "name": "hydrogen sulfide", "formula": "H2S", "smiles": "S", "spin": "singlet"}, {"species": "Sn(NEt2)3(SH)", "name": "tris(diethylamido)(sulfanyl)tin", "formula": "C12H31N3SSn", "spin": "singlet", "starts_relaxed": {"by the learned potential": 76, "by DFT, until clearly higher": 2}, "in_PBE0-D3(BJ)": {"bonds_to_the_centre": [{"ligand": "NEt2", "count": 1, "distances_Å": {"Sn–N": 2.033}, "bond_order": 0.79, "relaxed_force_constant_N_per_m": 243, "ligand's_intrinsic_charge_e": -0.33}, {"ligand": "NEt2", "count": 2, "distances_Å": {"Sn–N": 2.012}, "bond_order": 0.79, "relaxed_force_constant_N_per_m": 288, "ligand's_intrinsic_charge_e": -0.35}, {"ligand": "SH", "count": 1, "distances_Å": {"Sn–S": 2.42}, "bond_order": 0.84, "relaxed_force_constant_N_per_m": 171, "ligand's_intrinsic_charge_e": -0.29}], "angles_degrees": {"N–Sn–N": [106, 109, 111], "N–Sn–S": [108, 109, 114]}, "centre's_charge_e": {"intrinsic": 1.31, "Bader": 2.05}, "dipole_moment_D": 1.4, "highest_filled_level_eV": -5.9, "orbital_gap_eV": 5.47, "zero_point_energy_kJ_per_mol": 1116.0, "entropy_at_298_K_J_per_mol_K": 716, "strongest_harmonic_infrared_bands_[cm⁻¹,km/mol]": [[1232, 142], [1401, 104], [2992, 254], [3113, 136], [3122, 150]], "atoms_Å": "Sn 0.000 0.000 0.000; C 0.564 0.665 -3.584; C 0.212 1.643 -2.473; N -0.743 1.167 -1.489; C -2.049 0.858 -2.034; C -3.135 0.833 -0.978; H 1.293 1.106 -4.269; H -0.313 0.385 -4.170; H 1.002 -0.248 -3.174; H 1.129 1.930 -1.952; H -0.194 2.562 -2.918; H -2.071 -0.093 -2.594; H -2.288 1.634 -2.773; H -2.926 0.093 -0.200; H -4.095 0.569 -1.424; H -3.233 1.807 -0.498; C 3.071 -2.381 0.048; C 2.653 -1.203 -0.821; N 2.005 -0.125 -0.106; C 2.843 0.665 0.769; C 3.708 1.678 0.033; H 3.580 -3.140 -0.552; H 3.754 -2.077 0.843; H 2.195 -2.844 0.506; H 1.971 -1.572 -1.592; H 3.528 -0.817 -1.361; H 2.203 1.199 1.476; H 3.486 0.019 1.382; H 4.363 1.193 -0.693; H 4.340 2.230 0.734; H 3.086 2.397 -0.505; C 0.167 -1.076 3.039; C -0.064 0.420 3.013; N -0.520 0.897 1.727; C -0.927 2.286 1.704; C 0.202 3.301 1.822; H 0.467 -1.398 4.037; H 0.970 -1.368 2.355; H -0.739 -1.618 2.761; H -0.829 0.677 3.760; H 0.859 0.923 3.342; H -1.465 2.476 0.774; H -1.645 2.445 2.522; H 0.790 3.154 2.730; H 0.877 3.227 0.966; H -0.196 4.318 1.847; S -0.887 -2.239 -0.237; H -1.422 -1.962 -1.438"}}, {"species": "HNEt2", "name": "diethylamine", "formula": "C4H11N", "smiles": "CCNCC", "spin": "singlet"}], "run_times": ["search over shapes, conformers and spins, with the learned potential OrbMol-v2, 4 runs (3 to 61 atoms): 17 to 1,665 s each on 4 vCPUs (AMD EPYC).", "PBE0-D3(BJ) relaxations and vibrations, in the DFT code, 2 runs (48 to 61 atoms): 799 to 1,316 s each on 32 vCPUs (AMD EPYC, Intel Xeon).", "single points in four functionals, with PBE0's charges and bond orders, in the DFT code, 3 runs (48 to 64 atoms): 292 to 556 s each on 32 vCPUs (AMD EPYC).", "PBE0-D3(BJ) relaxations and vibrations, in the DFT code, 2 runs (3 to 16 atoms): 8 to 40 s each on 4 vCPUs (AMD EPYC).", "single points in four functionals, with PBE0's charges and bond orders, in the DFT code, 2 runs (3 to 16 atoms): 10 to 66 s each on 4 vCPUs (AMD EPYC).", "PBE0 single points without and with spin–orbit coupling, in the DFT code, 2 runs (61 to 64 atoms): 45 to 46 s each on 32 vCPUs (AMD EPYC).", "PBE0 single points without and with spin–orbit coupling, in the DFT code, 2 runs (3 to 16 atoms): 3 to 6 s each on 4 vCPUs (AMD EPYC).", "PBE0 single points without and with spin–orbit coupling, in the DFT code (48 atoms): 46 s on 16 vCPUs (AMD EPYC).", "search for the saddle point, with the learned potential OrbMol-v2 (64 atoms): 6,599 s on 4 vCPUs (AMD EPYC).", "PBE0-D3(BJ) saddle search and vibrations, in the DFT code (64 atoms): 1,083 s on 32 vCPUs (AMD EPYC)."]}